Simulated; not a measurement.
{"formula": "Sr2LaAg3", "space_group": "Cmmm", "property": "optical response and colour of a metal", "method": {"name": "r²SCAN", "program": "dft", "known_error": "In our tests on 21 metals, its reflectance near 633 nm missed the measured one by 4 percentage points in the median, but by 19 to 28 in copper, TiN and AuAl₂, and in an earlier test by 38 in VN."}, "notes": ["The spectrum is that of independent particles, without local fields or spin–orbit coupling. The free electrons' damping isn't calculated, but taken as 0.1 eV. The transitions between bands are smeared by 0.1 eV, and their lifetimes, which would smooth peaks and dips, are left out.", "A reflectance is a flat surface's at normal incidence, and the colour is that of its mirror reflection in daylight. They and ε are means over polarisations. The film is free-standing and has that mean ε, and the sunlight is AM1.5G. The sphere is far smaller than the wavelength, and a value for a range is a mean over photon energy. The dip is the lowest clear local minimum from 390 to 750 nm, and its place is only rough.", "r²SCAN puts the filled d bands of Ag too high, so any transitions from them begin too low, in a true metal by some tenths of an eV. r²SCAN misplaces the f levels of La, so the transitions from or to them are unreliable.", "The lowest plasmon is taken as the first energy at which ε₁ rises through zero with an ε₂ under 2, or under 5 if that zero is sharp. The strongest peak of energy loss can lie far higher. Over 8 eV ε₁ often grazes zero, so the plasmon can be many eV wide, and another zero could have counted. Its energy hasn't been tested against measurement."], "values": {"unscreened_plasma_energy_of_free_electrons_eV": 3.52, "least_unscreened_plasma_energy_over_polarisations_eV": 3.12, "polarisation_of_plasmon_and_onset": "along a", "lowest_plasmon_eV": 10.5, "interband_onset_eV": null, "reflectance_percent": {"450 nm": 45, "550 nm": 40, "633 nm": 49, "650 nm": 49}, "permittivity_at_633_nm": {"ε1": -3.0, "ε2": 8.6}, "dip_in_reflectance": {"wavelength_nm": 530, "reflectance_percent": 38}, "interband_ε2": {"0.5 eV": 59, "0.75 eV": 36, "1 eV": 17, "1.25 eV": 9.7, "1.5 eV": 7.7, "2 eV": 8.2, "3 eV": 6.2, "5 eV": 4.5}, "plasmonic_quality_−ε1/ε2_at_633_nm": 0.35, "colour_CIELAB": {"L*": 71, "a*": 8, "b*": -2, "C*": 8}, "sunlight_absorbed_by_an_opaque_piece_percent": 41, "daylight_through_a_10_nm_film_percent": 48, "width_of_hyperbolic_range_eV": 0.0, "absorption_of_a_small_sphere_in_water_um2_per_um3": {"400 to 700 nm": 32, "700 to 1350 nm": 11}, "mean_interband_ε2_from_800_to_2500_nm": 23}, "structure": {"cell": {"a": 5.466, "b": 16.469, "c": 7.748}, "sites": [["Sr", "2a", 0, 0, 0], ["Sr", "2d", 0, 0, 0.5], ["Sr", "4i", 0, 0.3327, 0], ["La", "4j", 0, 0.3348, 0.5], ["Ag", "4l", 0, 0.5, 0.2593], ["Ag", "8n", 0, 0.1725, 0.2745]], "relaxed_in": "r²SCAN", "starting_structure": "a calculated one from the Alexandria database"}, "ground_state": {"method": "r²SCAN", "program": "dft", "energy_above_hull_meV_per_atom": 36, "magnetic_order": "none"}, "notes_on_the_results": {"notes": ["The free electrons' plasma energy is 3.52 eV (3.8 along a, 3.1 along b and 3.6 along c). The plasmon is given for light polarised along a, where the crystal conducts best. That polarisation's ε₁ first rises through zero at 3.55 eV, but with an ε₂ of 4.9 that is too damped to count as a plasmon. With such a loss a zero counts only if its width is under a fifth of its energy, and this one's width is more than that energy. The lowest zero that is sharp, or has little loss, is the plasmon at 10.50 eV.", "For light polarised along a, the ε₂ of the transitions between bands is already over 1 at 0.3 eV, the lowest energy that is looked at, so no onset is given. A clear window, in which it stays under 1 just above the plasmon, is looked for only where the plasmon lies under 5 eV.", "At 633 nm, depending on the polarisation, it reflects 47% along a, 49% along b and 49% along c, a contrast of 2 points.", "Between 0.5 and 5 eV, a small sphere of it in water absorbs with its most prominent peak at 2.20 eV, where its cross-section for each volume is 31 μm² per μm³ and ε is −2.1 + 6.3i for the polarisation that absorbs most. By 5 eV that cross-section has risen further, to 79. The sphere's plasmon needs ε₁ near −3.5 and a small ε₂.", "From 4.14 eV to 4.76 eV, ε₁ is negative for one polarisation and positive for another, and that is the widest of several such stretches. But to count as hyperbolic it has to be larger in size than ε₂ in both, and no such range is 0.05 eV wide. Within that stretch it comes nearest at 4.44 eV, where ε is 0.79 + 4.8i along a, 0.23 + 5.4i along b and −0.41 + 4.6i along c."]}, "run_times": {"this_property": ["r²SCAN single point with independent-particle optics (12 atoms, 200 k-points, 100-point k-mesh for the optics, 229 bands, k·p interpolation between the k-points): 2.8 min on 4 vCPUs (AMD EPYC)."]}}